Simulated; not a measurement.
{"formula": "FeCo7", "space_group": "Immm", "property": "optical response and colour of a metal", "method": {"name": "r²SCAN", "program": "dft", "known_error": "In our tests on 21 metals, its reflectance near 633 nm missed the measured one by 4 percentage points in the median, but by 19 to 28 in copper, TiN and AuAl₂, and in an earlier test by 38 in VN."}, "notes": ["The spectrum is that of independent particles, without local fields or spin–orbit coupling. The free electrons' damping isn't calculated, but taken as 0.1 eV. The transitions between bands are smeared by 0.1 eV, and their lifetimes, which would smooth peaks and dips, are left out.", "A reflectance is a flat surface's at normal incidence, and the colour is that of its mirror reflection in daylight. They and ε are means over polarisations. The film is free-standing and has that mean ε, and the sunlight is AM1.5G. The sphere is far smaller than the wavelength, and a value for a range is a mean over photon energy. The dip is the lowest clear local minimum from 390 to 750 nm, and its place is only rough.", "These are the figures of the magnetic order that is given, and can change much with that order. The plasma energy and colour can be far off if the moments are false.", "The lowest plasmon is taken as the first energy at which ε₁ rises through zero with an ε₂ under 2, or under 5 if that zero is sharp. The strongest peak of energy loss can lie far higher. Over 8 eV ε₁ often grazes zero, so the plasmon can be many eV wide, and another zero could have counted. Its energy hasn't been tested against measurement.", "The remaining notes are on the crystal's structure and ground state.", "r²SCAN puts the magnetic metals Cr, Fe and Co too low in energy beside many of their compounds, so one that has been made can seem unstable, most of all where that element is among its competing phases.", "r²SCAN can give a metal moments that are too large, or that the real one lacks, and can choose the wrong order."], "structure": {"cell": {"a": 2.806, "b": 3.971, "c": 15.891}, "sites": [["Fe", "2a", 0, 0, 0], ["Co", "2c", 0.5, 0.5, 0], ["Co", "4i", 0, 0, 0.2506], ["Co", "4j", 0.5, 0, 0.1245], ["Co", "4j", 0.5, 0, 0.3739]], "relaxed_in": "r²SCAN", "starting_structure": "a calculated one from the Alexandria database"}, "values": {"unscreened_plasma_energy_of_free_electrons_eV": 7.78, "least_unscreened_plasma_energy_over_polarisations_eV": 7.32, "polarisation_of_plasmon_and_onset": "none, as they are those of the mean ε", "lowest_plasmon_eV": 15.47, "interband_onset_eV": null, "reflectance_percent": {"450 nm": 54, "550 nm": 48, "633 nm": 45, "650 nm": 47}, "permittivity_at_633_nm": {"ε1": -0.55, "ε2": 11}, "dip_in_reflectance": {"wavelength_nm": 620, "reflectance_percent": 44}, "interband_ε2": {"0.5 eV": 48, "0.75 eV": 24, "1 eV": 16, "1.25 eV": 8.5, "1.5 eV": 5.9, "2 eV": 11, "3 eV": 18, "5 eV": 4.2}, "plasmonic_quality_−ε1/ε2_at_633_nm": 0.05, "colour_CIELAB": {"L*": 75, "a*": -2, "b*": -6, "C*": 6}, "sunlight_absorbed_by_an_opaque_piece_percent": 30, "daylight_through_a_10_nm_film_percent": 28, "width_of_hyperbolic_range_eV": 0.0, "absorption_of_a_small_sphere_in_water_um2_per_um3": {"400 to 700 nm": 16, "700 to 1350 nm": 4.5}, "mean_interband_ε2_from_800_to_2500_nm": 17}, "ground_state": {"method": "r²SCAN", "program": "dft", "energy_above_hull_meV_per_atom": 1, "magnetic_order": "ferromagnetic"}, "notes_on_the_results": {"notes": ["The free electrons' plasma energy is 7.78 eV (7.9 along a, 8.1 along b and 7.3 along c). The mean ε₁ first rises through zero at 1.98 eV, but with an ε₂ of 11 that is too damped to count as a plasmon. The lowest zero that is sharp, or has little loss, is the plasmon at 15.47 eV.", "Up to 8 eV, the mean ε₂ of the transitions between bands has local peaks of 19 at 2.6 eV and 7.8 at 7.2 eV. It is already over 1 at 0.3 eV, the lowest energy that is looked at, so no onset is given. A clear window, in which it stays under 1 just above the plasmon, is looked for only where the plasmon lies under 5 eV.", "At 633 nm, by axis, ε is −0.83 + 12i along a, 0.42 + 11i along b and −1.2 + 10i along c. Depending on the polarisation, it reflects 46% along a, 43% along b and 45% along c, a contrast of 3 points.", "Between 0.5 and 5 eV, a small sphere of it in water absorbs with its most prominent peak at 1.84 eV, where its cross-section for each volume is 22 μm² per μm³ and ε is −3.2 + 8.4i for the polarisation that absorbs most. By 5 eV that cross-section has risen further, to 119. The sphere's plasmon needs ε₁ near −3.5 and a small ε₂.", "From 2.43 eV to 2.60 eV, ε₁ is negative for one polarisation and positive for another, and that is the widest of several such stretches. But to count as hyperbolic it has to be larger in size than ε₂ in both, and no such range is 0.05 eV wide. Within that stretch it comes nearest at 2.51 eV, where ε is −0.94 + 19i along a, 0.40 + 19i along b and 0.94 + 19i along c."]}, "run_times": {"this_property": ["r²SCAN single point with independent-particle optics (8 atoms, 1,200 k-points, 300-point k-mesh for the optics, 148 bands, k·p interpolation between the k-points, spin-polarised): 3.2 min on 16 vCPUs (Intel Xeon)."]}}